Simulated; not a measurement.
{"formula": "NbVFe4", "space_group": "F-43m", "property": "plasma frequency and Fermi velocity", "method": {"name": "r²SCAN", "program": "The DFT code and BoltzTraP2 26.3.1", "known_error": "In our tests on 28 metals, its plasma frequencies missed the measured ones by 13% in the median and were mostly too high, most of all in the magnets Fe and FeSn, at 1.7 and 2.6 times the measured."}, "notes": ["BoltzTraP2 interpolated the bands from 560 irreducible k-points. The sums over the Fermi surface are at 300 K, without spin–orbit coupling. The plasma frequency is Drude's, unscreened. All electrons are taken to have one mean free path λ, which isn't calculated. Correlations that make electrons heavier are left out.", "These are the figures of the magnetic order that is given, and can change much with that order.", "The remaining notes are on the crystal's structure and ground state.", "r²SCAN puts the magnetic metals Cr, Fe and Co too low in energy beside many of their compounds, so one that has been made can seem unstable, most of all where that element is among its competing phases.", "r²SCAN can give a metal moments that are too large, or that the real one lacks, and can choose the wrong order."], "caution": "The crystal's structure or ground state is in some doubt; see the notes after the results.", "values": {"plasma_frequency_eV": 3.13, "rms_fermi_velocity_1e5_m_per_s": 2.3, "resistivity_times_mean_free_path_1e-16_ohm_m2": 12.9, "spin_polarisation_of_current_percent": 40}, "structure": {"cell": {"a": 6.784}, "sites": [["Nb", "4a", 0, 0, 0], ["V", "4c", 0.25, 0.25, 0.25], ["Fe", "16e", 0.6248, 0.6248, 0.6248]], "relaxed_in": "r²SCAN", "starting_structure": "a calculated one from the Alexandria database"}, "ground_state": {"method": "r²SCAN", "program": "dft", "energy_above_hull_meV_per_atom": 107, "magnetic_order": "ferrimagnetic", "kind_of_order_is_decided_in_this_method": false}, "notes_on_the_results": {"notes": ["The mean plasma frequency is 2.62 eV for the majority spin and 1.72 eV for the minority spin, which add in squares. In these sums the two spins have 0.38 and 0.54 states per eV and atom, with root-mean-square velocities of 2.99 and 1.65 × 10⁵ m/s. With one relaxation time, the current's spin polarisation is 40%, in favour of the majority spin.", "The remaining notes are on the crystal's structure and ground state.", "The magnetic order is undecided, since the lowest states are too close to rank with confidence."]}, "run_times": {"this_property": ["r²SCAN single point with band energies, 2 runs (6 atoms, 11×11×11 k-mesh, spin-polarised): 20 s (bands at 45 k-points) and 25 s (bands at 104 k-points) on 4 vCPUs (AMD EPYC).", "r²SCAN single point with band energies, 5 runs (6 atoms, 11×11×11 k-mesh, spin-polarised): from 14 s (bands at 220 k-points) to 22 s (bands at 320 k-points) on 16 vCPUs (AMD EPYC), summing to 98 s.", "BoltzTraP2, band interpolation and Boltzmann transport, 4 runs (6 atoms, 12 bands): from 8 s (45 irreducible k-points) to 11 s (560 irreducible k-points) on 4 vCPUs (AMD EPYC), summing to 35 s.", "Together these used 31 vCPU-minutes."]}}